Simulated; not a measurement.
{"formula": "Fe3Co5", "space_group": "R-3m", "property": "plasma frequency and Fermi velocity", "method": {"name": "r²SCAN", "program": "The DFT code and BoltzTraP2 26.3.1", "known_error": "In our tests on 28 metals, its plasma frequencies missed the measured ones by 13% in the median and were mostly too high, most of all in the magnets Fe and FeSn, at 1.7 and 2.6 times the measured."}, "notes": ["BoltzTraP2 interpolated the bands from 1794 irreducible k-points. The sums over the Fermi surface are at 300 K, without spin–orbit coupling. The plasma frequency is Drude's, unscreened. All electrons are taken to have one mean free path λ, which isn't calculated. Correlations that make electrons heavier are left out.", "These are the figures of the magnetic order that is given, and can change much with that order.", "The remaining notes are on the crystal's structure and ground state.", "r²SCAN puts the magnetic metals Cr, Fe and Co too low in energy beside many of their compounds, so one that has been made can seem unstable, most of all where that element is among its competing phases.", "r²SCAN can give a metal moments that are too large, or that the real one lacks, and can choose the wrong order."], "structure": {"cell": {"a": 3.997, "c": 19.585}, "sites": [["Fe", "3a", 0, 0, 0], ["Fe", "6c", 0, 0, 0.2496], ["Co", "3b", 0, 0, 0.5], ["Co", "6c", 0, 0, 0.1248], ["Co", "6c", 0, 0, 0.3751]], "relaxed_in": "r²SCAN", "starting_structure": "a calculated one from the Alexandria database"}, "values": {"plasma_frequency_eV": 7.0, "rms_fermi_velocity_1e5_m_per_s": 5.36, "resistivity_times_mean_free_path_1e-16_ohm_m2": 7.83, "lowest_plasma_frequency_eV": 7.0, "highest_plasma_frequency_eV": 7.01, "resistivity_times_mean_free_path_along_best_axis_1e-16_ohm_m2": 7.68, "resistivity_times_mean_free_path_along_worst_axis_1e-16_ohm_m2": 8.15, "spin_polarisation_of_current_percent": 74}, "ground_state": {"method": "r²SCAN", "program": "dft", "energy_above_hull_meV_per_atom": 19, "magnetic_order": "ferromagnetic"}, "notes_on_the_results": {"notes": ["The plasma frequency is 7.01 eV in the ab plane and 7.00 along c, with a root mean square of 7.00.", "The resistivity times λ is 7.68 × 10⁻¹⁶ Ω m² in the ab plane and 8.15 along c, with a harmonic mean of 7.83.", "The mean plasma frequency is 6.54 eV for the majority spin and 2.50 eV for the minority spin, which add in squares. In these sums the two spins have 0.13 and 0.61 states per eV and atom, with root-mean-square velocities of 11.9 and 2.11 × 10⁵ m/s. With one relaxation time, the current's spin polarisation is 74%, in favour of the majority spin."]}, "run_times": {"this_property": ["r²SCAN single point with band energies, 12 runs (8 atoms, 1,323 k-points, spin-polarised): from 14 s (bands at 98 k-points) to 27 s (bands at 359 k-points) on 16 vCPUs (AMD EPYC), summing to 4.6 min.", "BoltzTraP2, band interpolation and Boltzmann transport, 4 runs (8 atoms): from 22 s (10 bands, 663 irreducible k-points) to 39 s (10 bands, 1,794 irreducible k-points) on 4 vCPUs (AMD EPYC), summing to 2.1 min.", "Together these used 82 vCPU-minutes."]}}